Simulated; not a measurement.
{"material": "amorphous Si₄O₅N₂", "defect": "Hf in place of Si", "method": "These results are calculated by density functional theory, in the hybrid HSE06 unless a key names another functional. The film is modelled by 6 periodic cells, with no surface, which were chosen from 32 for a low energy, a wide gap and few dangling bonds. First learned NEP potentials quenched them from the melt at about 4 K/ps and a chosen density, with springs against gas molecules, and the learned PET-MAD-S 1.6 annealed those. r²SCAN then aged each by keeping whichever of over 100 local disturbances lowered it, and r²SCAN+rVV10 relaxed it to zero stress. Plain r²SCAN then relaxed its atoms once more. Each site is a random Si atom of a cell. The film only relaxes about the defect, and isn't melted or annealed with it, so an impurity that was there during growth may be bonded otherwise. Our plane-wave PAW DFT code relaxed each charge at fixed volume and spin, first in r²SCAN (500 eV) from distorted starts and from the neighbouring charges' structures, and then in HSE06 (450 eV) from the best of those, at the k-point (¼, ¼, ¼), with Γ too for the band edges. Spin–orbit coupling and zero-point motion are left out. Charged cells have Kumagai and Oba's correction, and vertical levels that of Gake et al., both in our own code, with the film's dielectric constants from perturbation theory in r²SCAN, at Γ in one to three of its cells.", "known_error": "In our tests, mostly on vacancies, H and main-group guests in oxides and nitrides, a site's thermodynamic level in HSE06 moved by 0.05 eV in VASP at the same structures (root mean square), by 0.2 in a cell four times as large, and by 0.2 with 60% more starts, which moved a mean of six sites by 0.1. Most hardly moved, and a few by 1 eV or more. Those starts moved HSE06's vertical levels by 0.4 eV, and formation energies in both HSE06 and r²SCAN by 0.2, apart from two sites in Si₃N₄. Where we compared them, HSE06's gaps of such cells lay from about 1.5 eV under measured ones (SiO₂ and AlN) to about 1 over (Nb₂O₅), so whether a level near an edge is in a real film's gap isn't settled.", "check_against_measurements": "We found no measured level of an identified defect in an amorphous nitride. In HSE06, eleven vertical levels in amorphous oxides were 0.9 eV from measured absorption, photoemission and detrapping energies (root mean square), which misses our bar of 0.6, though an absorption also has the attraction that these leave out. The error in a change was 1.2 eV, against 2.1 for predicting none. HSE06's thermodynamic levels in two silicate glasses failed against redox potentials in melts: under 80% of pairs were in order, and changes were worse than predicting none. A melt compensates each charge and these cells don't, and the errors follow the defect's charge, by about 1 eV for each unit.", "warnings": ["Some of these results are doubtful; see the notes after them."], "definitions": "A level is the Fermi level at which two relaxed charges are equal in energy, whatever barrier lies between them. A vertical level keeps the atoms of its first charge, and has no attraction between electron and hole. Each method's edges are its own highest filled and lowest empty levels of the same cell with nothing added. They can be tail states, and they and the film's own traps can lie on the miscoordinated atoms that a fast quench leaves. U is the level at which a charge gains an electron less that at which it loses one. It is given only at sites where every carrier is on or beside the defect, and the spin on the Hf changes in both steps with no bond between anions made or broken, so its mean needn't be the difference of the mean levels. A carrier counts as spread if under about half of it lies in a sphere of 15 atoms' volume. So small a cell can't hold a shallow, hydrogen-like state. A state with no unpaired electron is spin-restricted. Each method has its own state of each charge, which is the lowest that it found, except that one with a spread carrier has to be 0.7 eV lower to count, and one with a carrier trapped elsewhere 0.5 eV. Charges that weren't tried can be lower, as the film itself can trap further carriers. A bond is any contact within 0.45 Å of the covalent radii's sum that no third atom bridges at over 80°. Formation energies have the Fermi level at the method's own valence edge, and exchange atoms with hcp Hf and Si. They leave out what the glass itself gained, where undoing the defect shows a gain. If the Hf held all the change, its formal valence would be the charge plus 4.", "charges_tried": ["+1", "0", "−1"], "sites": 6, "levels": [{"charges": "+1/0", "above_valence_edge_in_hse06_ev": {"mean": 0.19, "standard_deviation": 0.25, "sites": 6}, "below_conduction_edge_in_hse06_ev": {"mean": 5.26, "standard_deviation": 0.43, "sites": 6}, "above_valence_edge_by_site_in_hse06_ev": [0.21, -0.21, 0.43, 0.05, 0.22, 0.45], "above_valence_edge_where_all_carriers_are_on_or_beside_the_defect_in_hse06_ev": {"mean": -0.21, "sites": 1}, "above_valence_edge_in_r2scan_ev": {"mean": -0.29, "standard_deviation": 0.11, "sites": 6}, "notes_on_hse06": ["At 5 of the 6 sites a carrier lies mainly on the film's atoms beyond the defect's first neighbours at charge +1, in a trap that the film has anyway or that the defect made.", "At 1 of the 6 sites it lies below the valence edge, so charge +1 is at best metastable.", "At 1 of the 6 sites the spin changes on the atoms beside the Hf, and hardly on the Hf itself."]}, {"charges": "0/−1", "above_valence_edge_in_hse06_ev": {"mean": 4.73, "standard_deviation": 0.81, "sites": 6}, "below_conduction_edge_in_hse06_ev": {"mean": 0.73, "standard_deviation": 0.6, "sites": 6}, "above_valence_edge_by_site_in_hse06_ev": [5.68, 4.41, 3.34, 5.26, 4.96, 4.71], "above_valence_edge_where_all_carriers_are_on_or_beside_the_defect_in_hse06_ev": {"mean": 5.01, "standard_deviation": 0.49, "sites": 5}, "above_valence_edge_in_r2scan_ev": {"mean": 3.96, "standard_deviation": 0.82, "sites": 6}, "notes_on_hse06": ["At 2 of the 6 sites the spin changes on the atoms beside the Hf, and hardly on the Hf itself.", "At 1 of the 6 sites a carrier lies mainly on the film's atoms beyond the defect's first neighbours at charge −1, in a trap that the film has anyway or that the defect made."]}], "vertical_levels": [{"from_charge": "+1", "to_charge": "0", "above_valence_edge_in_hse06_ev": {"mean": 1.04, "sites": 1}, "below_conduction_edge_in_hse06_ev": {"mean": 4.29, "sites": 1}, "above_valence_edge_by_site_in_hse06_ev": [null, 1.04, null, null, null, null], "notes_on_hse06": ["At 5 of the 6 sites there is no value, as a carrier lay away from the defect, the orbital nearest the gap wasn't the defect's, the changed state wasn't found on it, or a calculation failed. The mean leaves such sites out."]}, {"from_charge": "0", "to_charge": "−1", "above_valence_edge_in_hse06_ev": {"mean": 6.06, "standard_deviation": 0.42, "sites": 3}, "below_conduction_edge_in_hse06_ev": {"mean": -0.4, "standard_deviation": 0.11, "sites": 3}, "above_valence_edge_by_site_in_hse06_ev": [6.46, 5.62, null, null, null, 6.09], "notes_on_hse06": ["At 3 of the 6 sites it lies within the conduction band.", "At 3 of the 6 sites there is no value, as a carrier lay away from the defect, the orbital nearest the gap wasn't the defect's, the changed state wasn't found on it, or a calculation failed. The mean leaves such sites out."]}, {"from_charge": "−1", "to_charge": "0", "above_valence_edge_in_hse06_ev": {"mean": 3.1, "standard_deviation": 1.31, "sites": 5}, "below_conduction_edge_in_hse06_ev": {"mean": 2.43, "standard_deviation": 1.14, "sites": 5}, "above_valence_edge_by_site_in_hse06_ev": [4.77, 1.08, null, 3.28, 3.25, 3.13], "notes_on_hse06": ["At 1 of the 6 sites there is no value, as a carrier lay away from the defect, the orbital nearest the gap wasn't the defect's, the changed state wasn't found on it, or a calculation failed. The mean leaves such sites out."]}], "states_in_hse06": [{"charge": "+1", "sites_by_where_its_carriers_lie": {"some trapped elsewhere in the film": 5, "on or beside the defect": 1}, "sites_where_it_is_the_lowest_of_the_charges_tried_somewhere_in_the_gap": 5, "sites_by_unpaired_electrons": {"1": 6}, "sites_by_element_with_most_spin": {"N": 6}, "the_guests_spin_and_bonds_are_of": "the 1 of these sites with no carrier elsewhere", "spin_on_the_added_Hf_where_the_state_has_unpaired_electrons": {"mean": -0.01, "sites": 1}, "bonds_of_the_added_Hf": {"O": {"mean_number": 3.0, "mean_length_angstrom": 2.22}, "N": {"mean_number": 3.0, "mean_length_angstrom": 2.14}}, "formation_energy_in_r2scan_ev": {"mean": -0.6, "standard_deviation": 0.58, "sites": 6}}, {"charge": "0", "sites_where_it_is_the_lowest_of_the_charges_tried_somewhere_in_the_gap": 6, "sites_by_unpaired_electrons": {"0": 6}, "bonds_of_the_added_Hf": {"O": {"mean_number": 2.5, "mean_length_angstrom": 2.06}, "N": {"mean_number": 2.2, "mean_length_angstrom": 2.06}}, "formation_energy_in_r2scan_ev": {"mean": -0.89, "standard_deviation": 0.52, "sites": 6}}, {"charge": "−1", "sites_by_where_its_carriers_lie": {"on or beside the defect": 5, "some trapped elsewhere in the film": 1}, "sites_where_it_is_the_lowest_of_the_charges_tried_somewhere_in_the_gap": 6, "sites_by_unpaired_electrons": {"1": 6}, "sites_by_element_with_most_spin": {"Hf": 3, "Si": 3}, "the_guests_spin_and_bonds_are_of": "the 5 of these sites with no carrier elsewhere", "spin_on_the_added_Hf_where_the_state_has_unpaired_electrons": {"mean": 0.28, "standard_deviation": 0.2, "sites": 5}, "bonds_of_the_added_Hf": {"O": {"mean_number": 2.4, "mean_length_angstrom": 2.08}, "N": {"mean_number": 2.2, "mean_length_angstrom": 2.08}, "Si": {"mean_number": 0.2, "mean_length_angstrom": 3.14}}, "formation_energy_in_r2scan_ev": {"mean": 3.07, "standard_deviation": 1.16, "sites": 6}}], "film": {"cells": 6, "atoms_in_a_cell": {"N": 20, "O": 50, "Si": 40}, "atoms_of_all_its_cells_by_number_of_bonds_in_r2scan": {"N": {"2": 3, "3": 117}, "O": {"2": 298, "3": 2}, "Si": {"3": 1, "4": 239}}, "density_in_r2scan_rvv10_g_per_cm3": 2.5, "static_dielectric_constant_in_r2scan": 4.69, "electronic_dielectric_constant_in_r2scan": 2.55, "gap_in_hse06_ev": 5.45, "gap_in_r2scan_ev": 4.48, "cells_found_to_trap_one_hole_stably_with_nothing_added_in_hse06": "6 of 6", "level_of_that_hole_above_valence_edge_in_hse06_ev": {"mean": 0.21, "standard_deviation": 0.18, "sites": 6}, "cells_found_to_trap_one_electron_stably_with_nothing_added_in_hse06": "6 of 6", "level_of_that_electron_above_valence_edge_in_hse06_ev": {"mean": 4.62, "standard_deviation": 0.86, "sites": 6}}, "notes_on_the_results": {"warnings": ["HSE06 often shares a hole between two O in silica, as at five of our six sites of Al there, where spin resonance finds it on one."]}, "run_times": ["a batch of r²SCAN relaxations in our DFT code, 65 runs (110 atoms): 12 to 575 s each on 16 vCPUs (AMD EPYC).", "a batch of r²SCAN single points in our DFT code, 6 runs (110 atoms): 8 to 16 s each on 16 vCPUs (AMD EPYC).", "a batch of HSE06 relaxations in our DFT code, 31 runs (110 atoms): 58 to 1,603 s each on 16 vCPUs (AMD EPYC, Intel Xeon).", "a batch of HSE06 single points in our DFT code, 12 runs (110 atoms): 26 to 299 s each on 16 vCPUs (AMD EPYC)."]}